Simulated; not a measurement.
{"formula": "BiCoIrO6", "space_group": "P4_2nm", "property": "altermagnetism and spin splitting", "method": {"name": "r²SCAN+U (U = 2.3 eV on Co)", "program": "dft", "known_error": "Its classing of a given order agreed with a second analysis for all 137 antiferromagnets in our tests, so it is as sure as the calculated order and structure."}, "notes": ["In the calculated order, spins are parallel out to 3.25 Å, and opposed in half of the Co–Ir pairs at 3.67 Å and in all of the Co–Co pairs at 4.68 Å. The real crystal's pattern can be another.", "The values leave out spin–orbit coupling.", "The remaining notes are on the crystal's structure and ground state.", "The magnetic orders were compared without spin–orbit coupling, which is strong on Ir, and can change which is lowest.", "r²SCAN+U can choose the wrong magnetic order, or give one to a crystal that really has none."], "caution": "The crystal's structure or ground state is in some doubt; see the notes after the results.", "structure": {"cell": {"a": 4.684, "c": 9.66}, "sites": [["Bi", "2a", 0, 0, 0], ["Co", "2a", 0, 0, 0.3309], ["Ir", "2a", 0, 0, 0.6679], ["O", "4c", 0.1796, 0.1796, 0.5051], ["O", "4c", 0.1938, 0.1938, 0.8187], ["O", "4c", 0.2091, 0.2091, 0.1714]], "relaxed_in": "r²SCAN+U (U = 2.3 eV on Co)", "starting_structure": "a calculated one from the Alexandria database"}, "values": {"is_altermagnet": false, "largest_spin_moment_within_a_sphere_μB": 2.55, "best_other_order_less_best_altermagnet_meV_per_magnetic_atom": -10}, "ground_state": {"method": "r²SCAN+U", "program": "dft", "energy_above_hull_meV_per_atom": 23, "magnetic_order": "antiferromagnetic"}, "notes_on_the_results": {"notes": ["It isn't an altermagnet, since a translation takes one spin's atoms to the other's, which makes the two spins' bands the same at every k-point. Of the orders that were searched, the best altermagnet lies 10 meV per Co or Ir atom higher.", "The remaining notes are on the crystal's structure and ground state.", "The ground state's band edges weren't searched for again with spin–orbit coupling, so its gap with that may be too wide.", "The crystal has moments on Ir, which has no U, and in our tests on such compounds so narrow a gap in r²SCAN+U was typically a seventh of HSE06's."]}}